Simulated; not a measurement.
{"conductor": "TaAs (TaAs type)", "space_group": "I4_1md (109)", "shape": "a free-standing (001) film whose faces are the two unlike sides of one cut, with the upper ending in Ta", "atoms_in_the_bare_cut's_repeat": "Ta2As2", "cover_on_the_upper_face": "N", "nominal_thickness_nm_at_r²SCAN's_lattice": 0.59, "series": ["The (001) films of TaAs (TaAs type) whose faces are the two unlike sides of one cut, with the upper ending in Ta, with N on the upper face", "Covers on the 0.59 nm (001) film of TaAs (TaAs type) whose faces are the two unlike sides of one cut, with the upper ending in Ta"], "about": "The ballistic conductance counts the channels that are open along the current, with the atoms at rest. It's the most that this perfect periodic structure could pass, with ideal contacts, and isn't a resistivity: a real line conducts far less once it's longer than a mean free path, and roughness can scatter its surface's states most.", "method": "Plane-wave PAW DFT in VASP, in r²SCAN, PBEsol, RPBE and PBEsol+SOC, at 450 eV, with the datasets N, As and Ta_pv, about 13 Å of vacuum and no dipole correction. The structure is r²SCAN's, and in PBEsol and RPBE it's scaled evenly to that method's own bulk volume, without being relaxed again. PBEsol+SOC adds spin–orbit coupling to PBEsol's converged potential, without further self-consistency. The self-consistent run, which gives the work function, has a Gaussian smearing of 0.06 eV, and k-points that span 60 Å or more. In its fixed potential we took the bands and their slopes at 2129 k-points in r²SCAN, on a mesh that is 3 times as fine near the Fermi level. Our own script then continued each level linearly across its cell of that mesh, found the chemical potential at 300 K, and averaged the number of open channels over the electrons' energies. The bulk's values are calculated likewise, along the same direction, with our tests' finer mesh and shorter step, which may still leave them a few per cent too high. The nominal thickness is that of a layer that holds the conductor's atoms at the bulk's mean volume for an atom. The adsorption energy is over the bare film and half of a molecule of N2, at 0 K and with no zero-point energy, so a negative one binds. 1 fΩ m² is 10⁻¹⁵ Ω m², and one quantum is 77.5 µS.", "structure_found_by": "It's a flat cut through the crystal. It keeps r²SCAN's bulk lattice along its plane, in the shortest repeat. PBEsol relaxed all its atoms, both as cut and from a shaken start with no symmetry. The shaken one ended no lower, to within 4 meV, so r²SCAN then relaxed the other. Longer repeats and other packings weren't searched, so it needn't be the lowest form, and a real film might reconstruct or break up. One N atom in each repeat was then set on the upper face at 6 places in turn, and the whole film was shaken and relaxed in PBEsol. Those ended up to 0.08 eV apart, and r²SCAN relaxed the lowest, in any symmetry that it nearly had and that cost it no energy. It did the same for the next that was over 0.02 eV higher, and this is the lower of the two. Other coverages, other orders and starts beneath the face weren't tried. The cover has one atom in each repeat of the bare film, or 8.4 per nm². It's perfectly ordered, so it changes the bands but scatters nothing. Its atoms lie 3.4 Å apart, in rows that are 3.4 Å apart and run at 0° to [010] and 90° to [100]. r²SCAN's relaxation has 0.1 eV of smearing, and k-points that span 40 Å or more. With those it also tried a start with parallel moments and one with mixed signs. No moment of 0.1 μB stayed that lowers the cell by 3 meV, so the final runs start with no spin. The bare film, with which it's compared, is magnetic.", "tests": "Our sums gave free electrons' exact conductance within 1% in one, two and three dimensions, but they can miscount at a node or a small gap, usually upwards, unless the mesh there is very fine. Several metals' bulk conductances are within about 1% of those that a second code, our DFT code, gave by another method, and CoSi's and CuAl2's within 3%. A finer mesh moved most tested bulks' by at most about 1%. In seven films, of Cu, Ru, Mo, NiAl, MoP, CoSi and NbAs, a cutoff of 600 eV, 5 Å more vacuum, denser k-points or a finer mesh for the bands moved r²SCAN's conductance by at most 1.1%, its excess energy by 0.4% and its work function by 0.03 eV (0.7%). ", "lab_check": "The conductance hasn't been checked against measurements. The work functions missed our check, on 24 clean faces of ten elements, in films of 1.5 nm or more, against Derry, Kern and Worth's recommended values (as arXiv:1902.07811 quotes them). On average r²SCAN's were 0.28 eV (5.9%) off, PBEsol's 0.20 eV (4.2%) and RPBE's 0.41 eV (8.7%), mostly too low, where our mark was 5%. Their changes between faces were 38 to 43% off, against a mark of 35%, though about 89% had the right sign.", "doubts": ["Some of these results are doubtful; see the notes after them."], "results": {"r²SCAN": {"ballistic_conductance_along": {"[010]": {"in_quanta_of_2e2_over_h_per_nm_of_width": 6.25, "per_area_of_the_cross_section_per_fOhm_m2": 0.827, "the_bulk's_per_fOhm_m2": 0.0381, "over_the_bulk's": 21.7, "over_the_bare_film's": 1.93, "quanta_with_the_chemical_potential_shifted_by_eV": {"-0.2": 6.16, "-0.1": 8.02, "+0.1": 4.56, "+0.2": 3.87}, "conductivity_over_the_bulk's_if_all_states_had_one_lifetime": 14.9}, "[100]": {"in_quanta_of_2e2_over_h_per_nm_of_width": 4.44, "per_area_of_the_cross_section_per_fOhm_m2": 0.587, "the_bulk's_per_fOhm_m2": 0.0381, "over_the_bulk's": 15.4, "over_the_bare_film's": 1.0, "quanta_with_the_chemical_potential_shifted_by_eV": {"-0.2": 4.52, "-0.1": 5.31, "+0.1": 3.71, "+0.2": 2.86}, "conductivity_over_the_bulk's_if_all_states_had_one_lifetime": 8.34}}, "density_of_states_at_the_chemical_potential_per_eV_and_atom_of_the_conductor": 0.991, "the_bulk's_density_of_states": 0.0314, "mean_of_the_two_faces'_work_functions_eV": 5.97, "adsorption_energy_eV_per_atom": -1.44}, "PBEsol": {"lengths_scaled_by": 0.994, "ballistic_conductance_along": {"[010]": {"in_quanta_of_2e2_over_h_per_nm_of_width": 6.47, "per_area_of_the_cross_section_per_fOhm_m2": 0.86, "the_bulk's_per_fOhm_m2": 0.0376, "over_the_bulk's": 22.9, "over_the_bare_film's": 1.86, "quanta_with_the_chemical_potential_shifted_by_eV": {"-0.2": 6.39, "-0.1": 8.45, "+0.1": 5.04, "+0.2": 4.18}, "conductivity_over_the_bulk's_if_all_states_had_one_lifetime": 16.8}, "[100]": {"in_quanta_of_2e2_over_h_per_nm_of_width": 4.83, "per_area_of_the_cross_section_per_fOhm_m2": 0.643, "the_bulk's_per_fOhm_m2": 0.0376, "over_the_bulk's": 17.1, "over_the_bare_film's": 1.01, "quanta_with_the_chemical_potential_shifted_by_eV": {"-0.2": 4.69, "-0.1": 5.89, "+0.1": 3.69, "+0.2": 2.91}, "conductivity_over_the_bulk's_if_all_states_had_one_lifetime": 9.3}}, "density_of_states_at_the_chemical_potential_per_eV_and_atom_of_the_conductor": 1.07, "the_bulk's_density_of_states": 0.0321, "mean_of_the_two_faces'_work_functions_eV": 5.81, "adsorption_energy_eV_per_atom": -1.54}, "RPBE": {"lengths_scaled_by": 1.0099, "ballistic_conductance_along": {"[010]": {"in_quanta_of_2e2_over_h_per_nm_of_width": 6.33, "per_area_of_the_cross_section_per_fOhm_m2": 0.829, "the_bulk's_per_fOhm_m2": 0.0378, "over_the_bulk's": 21.9, "over_the_bare_film's": 1.89, "quanta_with_the_chemical_potential_shifted_by_eV": {"-0.2": 5.98, "-0.1": 8.22, "+0.1": 4.62, "+0.2": 3.92}, "conductivity_over_the_bulk's_if_all_states_had_one_lifetime": 16.3}, "[100]": {"in_quanta_of_2e2_over_h_per_nm_of_width": 4.47, "per_area_of_the_cross_section_per_fOhm_m2": 0.585, "the_bulk's_per_fOhm_m2": 0.0378, "over_the_bulk's": 15.5, "over_the_bare_film's": 0.969, "quanta_with_the_chemical_potential_shifted_by_eV": {"-0.2": 4.49, "-0.1": 5.54, "+0.1": 3.58, "+0.2": 2.77}, "conductivity_over_the_bulk's_if_all_states_had_one_lifetime": 8.48}}, "density_of_states_at_the_chemical_potential_per_eV_and_atom_of_the_conductor": 1.09, "the_bulk's_density_of_states": 0.0355, "mean_of_the_two_faces'_work_functions_eV": 5.66, "adsorption_energy_eV_per_atom": -1.11}, "PBEsol+SOC": {"lengths_scaled_by": 0.994, "ballistic_conductance_along": {"[010]": {"in_quanta_of_2e2_over_h_per_nm_of_width": 6.37, "per_area_of_the_cross_section_per_fOhm_m2": 0.847, "the_bulk's_per_fOhm_m2": 0.0291, "over_the_bulk's": 29.1, "quanta_with_the_chemical_potential_shifted_by_eV": {"-0.2": 5.88, "-0.1": 6.22, "+0.1": 4.9, "+0.2": 4.04}, "conductivity_over_the_bulk's_if_all_states_had_one_lifetime": 27.6}, "[100]": {"in_quanta_of_2e2_over_h_per_nm_of_width": 4.72, "per_area_of_the_cross_section_per_fOhm_m2": 0.628, "the_bulk's_per_fOhm_m2": 0.0291, "over_the_bulk's": 21.6, "quanta_with_the_chemical_potential_shifted_by_eV": {"-0.2": 4.43, "-0.1": 4.78, "+0.1": 3.51, "+0.2": 2.69}, "conductivity_over_the_bulk's_if_all_states_had_one_lifetime": 15.8}}, "density_of_states_at_the_chemical_potential_per_eV_and_atom_of_the_conductor": 1.12, "the_bulk's_density_of_states": 0.038}}, "agreement_on_the_conductance_per_area": {"[010]": {"range_across_methods_as_percent_of_their_mean": 4, "it_is": "above the bulk's in every method"}, "[100]": {"range_across_methods_as_percent_of_their_mean": 9, "it_is": "above the bulk's in every method"}}, "inside_the_film": {"about": "In r²SCAN. The shares of the conductance along [010] weigh each state by its projections on the atoms' spheres, which favour d orbitals.", "layers": 4, "spacings_of_the_top_layers_in_the_bulk_and_here_A": [[0.968, 1.243], [1.962, 1.918], [0.968, 1.018]], "the_cover": {"atoms_per_nm2": 8.4, "height_over_the_conductor's_highest_atom_A": 0.95, "bonds_within_1.25_times_its_shortest_A": {"Ta": [1.97, 1.97]}, "percent_of_the_conductance": 13.8}, "percent_of_the_conductance_by_layer_from_the_top": [["Ta", 23.0], ["As", 12.1], ["Ta", 33.4], ["As", 17.7]]}, "structure_in_r²SCAN": {"repeat_A": [[3.4446, 0.0, 0.0], [0.0, 3.4446, 0.0]], "currents'_directions": {"[010]": [1.0, 0.0, 0.0], "[100]": [0.0, -1.0, 0.0]}, "atoms_A": [["As", 2.085, 0.003, 7.376], ["Ta", 0.362, 1.726, 8.394], ["As", 2.085, 1.726, 10.312], ["Ta", 0.362, 0.003, 11.555], ["N", 0.362, 1.726, 12.509]]}, "notes_on_the_results": {"doubts": ["Of the bare film. It has moments in r²SCAN, unlike the bulk in these runs. r²SCAN tends to overestimate a metal's moments, so they may be too large or spurious."]}, "run_times": ["r²SCAN relaxation of a bulk crystal, in VASP, 2 runs (4 atoms): 40 to 210 s each on 16 vCPUs (AMD EPYC, Intel Xeon).", "r²SCAN bands of a bulk crystal, in VASP (4 atoms): 4,502 s on 32 vCPUs (Intel Xeon).", "PBEsol relaxation of a bulk crystal, in VASP, 2 runs (4 atoms): 20 to 116 s each on 16 vCPUs (AMD EPYC).", "PBEsol bands of a bulk crystal, in VASP (4 atoms): 2,964 s on 32 vCPUs (AMD EPYC).", "RPBE relaxation of a bulk crystal, in VASP, 2 runs (4 atoms): 23 to 119 s each on 16 vCPUs (AMD EPYC).", "RPBE bands of a bulk crystal, in VASP (4 atoms): 3,345 s on 32 vCPUs (AMD EPYC).", "PBEsol bands with spin–orbit coupling of a bulk crystal, in VASP (4 atoms): 20,873 s on 32 vCPUs (Intel Xeon).", "PBEsol relaxation of a film, in VASP, 10 runs (4 to 5 atoms): 30 to 983 s each on 16 vCPUs (AMD EPYC, Intel Xeon).", "r²SCAN relaxation of a film, in VASP, 4 runs (4 to 5 atoms): 162 to 542 s each on 16 vCPUs (AMD EPYC).", "r²SCAN single point of a film, in VASP, 8 runs (4 to 5 atoms): 151 to 421 s each on 16 vCPUs (AMD EPYC, Intel Xeon).", "r²SCAN bands of a film, in VASP, 2 runs (4 to 5 atoms): 3,278 to 7,640 s each on 16 vCPUs (AMD EPYC, Intel Xeon).", "r²SCAN single point of a bulk crystal, in VASP (4 atoms): 140 s on 16 vCPUs (AMD EPYC).", "PBEsol bands of a film, in VASP, 2 runs (4 to 5 atoms): 1,287 to 1,852 s each on 16 vCPUs (Intel Xeon).", "PBEsol single point of a film, in VASP, 2 runs (4 atoms): 88 to 93 s each on 16 vCPUs (AMD EPYC, Intel Xeon).", "PBEsol single point of a bulk crystal, in VASP (4 atoms): 45 s on 16 vCPUs (Intel Xeon).", "RPBE bands of a film, in VASP, 2 runs (4 to 5 atoms): 1,150 to 1,281 s each on 16 vCPUs (AMD EPYC).", "RPBE single point of a film, in VASP, 2 runs (4 atoms): 121 to 128 s each on 16 vCPUs (AMD EPYC).", "RPBE single point of a bulk crystal, in VASP (4 atoms): 52 s on 16 vCPUs (AMD EPYC).", "PBEsol relaxation of a film, in VASP, which ended unfinished, 2 runs (5 atoms): 696 to 735 s each on 16 vCPUs (AMD EPYC, Intel Xeon).", "r²SCAN relaxation of a molecule, in VASP, 2 runs (2 atoms): 21 to 35 s each on 16 vCPUs (AMD EPYC).", "r²SCAN single point of a molecule, in VASP (2 atoms): 20 s on 16 vCPUs (AMD EPYC).", "PBEsol relaxation of a molecule, in VASP, 2 runs (2 atoms): 8 to 25 s each on 16 vCPUs (AMD EPYC, Intel Xeon).", "PBEsol single point of a molecule, in VASP (2 atoms): 11 s on 16 vCPUs (AMD EPYC).", "RPBE relaxation of a molecule, in VASP, 2 runs (2 atoms): 7 to 18 s each on 16 vCPUs (AMD EPYC, Intel Xeon).", "RPBE single point of a molecule, in VASP (2 atoms): 19 s on 16 vCPUs (AMD EPYC).", "PBEsol bands with spin–orbit coupling of a film, in VASP (5 atoms): 6,299 s on 16 vCPUs (AMD EPYC)."]}